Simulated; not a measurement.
{"formula": "In4Sn", "space_group": "C2/m", "property": "Bader charges", "method": {"name": "r²SCAN, with Bader's analysis of the density", "program": "our DFT code", "known_error": "In our tests on over 100 crystals, our DFT code's and VASP's mean charges of an element differed by 0.01 e in the median, and by about 0.3 e at most, in perchlorates, where our DFT code's match a calculation with all the electrons."}, "notes": ["A Bader charge is not an oxidation state: in a salt it's usually smaller, and in an alloy it also counts how the atoms share the space.", "Our own script averages the atoms' charges, and gives any maximum of the density on a bond between two like atoms of a non-metal or metalloid to those atoms.", "Electrons between the atoms, as in an electride, count as an atom's unless the density has a maximum there.", "The values leave out spin–orbit coupling.", "The remaining notes are on the crystal's structure and ground state.", "r²SCAN puts grey tin, the reference for Sn, about 0.1 eV per atom too far below white tin, the metal (against the real difference in Mehl et al., arXiv:2010.07168). So a metal's formation energy can be about 0.1 eV too high for each Sn atom, as our fit to measured intermetallics also finds, with a wide scatter. That changes its energy above the hull only where elemental Sn is a competing phase."], "caution": "The crystal's structure or ground state is in some doubt; see the notes after the results.", "structure": {"cell": {"a": 10.136, "b": 4.49, "c": 7.337, "beta": 126.99}, "sites": [["In", "4i", 0.1971, 0, 0.5948], ["In", "4i", 0.3994, 0, 0.1989], ["Sn", "2a", 0, 0, 0]], "relaxed_in": "r²SCAN", "starting_structure": "a calculated one from the Alexandria database"}, "values": {"mean_charges_e": {"In": 0.04, "Sn": -0.16}, "mean_basin_volumes_Å3": {"In": 26.1, "Sn": 29.0}}, "ground_state": {"method": "r²SCAN", "program": "our DFT code", "energy_above_hull_meV_per_atom": 60, "magnetic_order": "none"}, "notes_on_the_results": {"notes": ["The remaining notes are on the crystal's structure and ground state.", "The crystal's relaxation moved far from the starting structure.", "Started from a learned potential's guess instead, DFT relaxes the crystal into another form, with space group I4/m and 26.55 Å³ per atom, which is 5 meV per atom lower."]}, "run_times": {"this_property": ["Our DFT code, r²SCAN single point with Bader charges (5 atoms, 672 k-points): 21 s on 4 vCPUs (AMD EPYC)."]}}